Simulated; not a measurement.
{"material": "amorphous Zr₆₆Si₁₈W₁₆", "family": "amorphous metals", "design": {"base": "Zr", "second": "W", "second_percent": 16, "third": "Si", "third_percent": 18, "fourth": null, "fourth_percent": 0}, "nominal_atomic_percent": {"Si": 18.0, "W": 16.0, "Zr": 66.0}, "method": "One cell of this glass, which learned potentials quenched from the melt and DFT then relaxed. One cell's values scatter about the glass's. So fast a quench leaves more disorder than a real glass has, and the composition may really crystallise or unmix. VASP then calculated the cells in r²SCAN at one k-point, without spin. A cell counts as relaxed if no force is over 0.15 eV/Å. For the moduli, our DFT code relaxed the atoms of this cell further, to a tolerance of 0.01 eV/Å, in r²SCAN at one k-point, at VASP's volume and with spin treated as in VASP. Atoms moved by up to 0.36 Å, so the moduli are of a slightly different structure from the other values'. Our DFT code then relaxed the atoms again under each of six strains, at ±1%. A cell gives no moduli if an atom then moves by over 0.15 Å. One k-point is coarse for a metal, so a finer mesh could move the moduli either way. The moduli are Voigt's averages, an upper bound. Neighbours are counted within the mean of their solid-angle shells, and their means are over the atoms. The mean bond length averages each kind of bond's median. The formation energy is from the elements' crystals and molecules, whose runs had their own cutoff and k-meshes, with no correction.", "check_against_measurements": {"summary": "Against measurements on amorphous metals, this method's mean error, and its root-mean-square error in a change, were: density 3% high and 9% (31 cases); Young's modulus 9% low and 17% (58 cases, and 2 with no value). Over amorphous materials of all sorts, they were 1% high and 2% for 50 bond lengths, and 1% high and 13% for 53 coordination numbers. No formation energy or thermal conductivity was compared. Magnetisations were compared almost only for alloys rich in Fe, Co and Ni. The spins start parallel, so a dilute alloy can keep a moment here and really be no ferromagnet, as Co₄₅Y₅₅ did, with 0.12 T. Moduli for which DFT relaxed the atoms under strain, as here, weren't compared with measurements. In those that were, a learned potential proposed how the atoms shift, which relaxes them less fully, and so gives stiffer values. So this record's method is probably further below measured moduli, on average, than that comparison shows.", "properties": {"density": {"bar": "missed, with an error in a change of 9%, against a bar of 5.5% and 80% for predicting no change", "least_change_taken_as_resolved": "10%"}, "Young's modulus": {"bar": "unchecked", "least_change_taken_as_resolved": "22%"}}}, "atoms_in_the_cell": {"Si": 18, "W": 16, "Zr": 66}, "density_g_per_cm3": 7.738, "youngs_modulus_gpa": 99.056, "mean_coordination": 12.14, "mean_bond_length_angstrom": 3.068, "formation_energy_ev_per_atom": -0.183, "bulk_modulus_gpa": 117.962, "shear_modulus_gpa": 36.416, "failures": [], "structure_from_the_learned_potential": {"cubic_cell_side_angstrom": 12.681, "positions_angstrom": {"Si": [[12.167, 4.13, 12.637], [10.552, 3.346, 5.143], [1.735, 5.736, 3.953], [3.959, 10.56, 5.87], [3.464, 7.094, 7.172], [5.626, 2.225, 6.289], [1.929, 10.127, 1.967], [3.88, 5.27, 2.97], [8.736, 0.795, 10.255], [11.728, 5.938, 7.692], [7.459, 10.604, 3.104], [10.57, 7.23, 2.952], [0.963, 6.218, 11.109], [7.668, 9.448, 12.047], [6.029, 6.094, 3.991], [1.246, 1.196, 5.278], [0.064, 3.193, 8.667], [4.814, 11.574, 10.881]], "W": [[3.61, 11.052, 0.353], [11.796, 9.654, 11.868], [12.138, 11.413, 10.057], [6.33, 9.812, 5.259], [2.826, 7.798, 9.589], [12.038, 11.931, 4.993], [11.282, 9.12, 4.607], [6.859, 2.366, 1.292], [1.341, 3.697, 10.881], [3.342, 0.662, 11.864], [9.421, 1.137, 5.446], [10.609, 8.291, 6.906], [8.767, 1.444, 0.01], [8.716, 3.387, 10.158], [4.7, 6.057, 9.025], [2.268, 9.231, 7.42]], "Zr": [[1.769, 0.004, 2.769], [9.842, 11.622, 12.006], [11.27, 1.565, 0.922], [2.578, 2.465, 7.324], [6.224, 6.83, 6.731], [4.573, 10.729, 3.121], [4.208, 3.505, 0.586], [4.88, 9.543, 8.261], [1.678, 5.464, 1.081], [3.934, 4.786, 5.82], [0.388, 4.066, 5.9], [9.033, 2.77, 2.961], [7.961, 9.302, 7.529], [1.527, 10.183, 4.692], [6.34, 11.914, 6.712], [1.592, 8.564, 12.38], [8.981, 6.285, 8.304], [6.811, 7.644, 9.909], [11.182, 1.949, 10.602], [6.953, 0.561, 4.1], [11.9, 4.625, 2.754], [4.587, 0.517, 8.667], [3.924, 0.605, 4.97], [11.859, 1.532, 3.683], [9.447, 4.102, 0.115], [7.758, 4.078, 5.576], [6.422, 8.464, 1.874], [12.305, 10.334, 7.314], [9.422, 9.245, 1.56], [10.09, 3.557, 7.789], [8.424, 5.734, 2.568], [6.204, 1.45, 11.216], [7.845, 1.428, 7.86], [11.961, 10.842, 2.345], [6.602, 4.538, 11.271], [7.22, 11.197, 9.876], [5.653, 3.321, 3.509], [0.723, 7.343, 6.07], [0.457, 7.868, 2.751], [9.732, 8.983, 10.179], [9.368, 12.478, 2.444], [6.606, 11.629, 0.602], [2.248, 10.608, 10.118], [9.871, 11.744, 8.431], [4.468, 0.895, 1.837], [12.572, 8.095, 9.437], [3.524, 7.883, 1.765], [3.926, 7.967, 4.753], [11.234, 5.152, 10.262], [4.852, 8.934, 11.682], [3.915, 3.134, 10.126], [1.743, 5.364, 8.593], [11.847, 1.119, 7.081], [1.44, 2.314, 0.613], [0.755, 11.986, 12.474], [8.561, 6.829, 12.152], [3.631, 5.951, 11.498], [10.406, 6.001, 5.334], [11.453, 6.887, 0.271], [2.077, 12.066, 7.184], [2.297, 3.051, 3.491], [9.254, 10.986, 5.229], [5.917, 5.715, 1.115], [6.41, 4.017, 8.304], [1.404, 0.95, 9.802], [8.245, 8.052, 4.5]]}}, "structure_relaxed_by_dft": {"cubic_cell_side_angstrom": 12.666, "positions_angstrom": {"Si": [[12.141, 4.093, 12.648], [10.458, 3.407, 5.101], [1.686, 5.724, 3.97], [3.994, 10.567, 5.83], [3.468, 7.048, 7.118], [5.574, 2.238, 6.272], [1.95, 10.153, 1.934], [3.857, 5.271, 2.966], [8.764, 0.759, 10.186], [11.684, 5.969, 7.722], [7.426, 10.586, 3.073], [10.605, 7.271, 2.986], [0.987, 6.252, 11.074], [7.675, 9.453, 12.01], [6.04, 5.993, 4.035], [1.196, 1.269, 5.33], [0.05, 3.197, 8.686], [4.807, 11.553, 10.776]], "W": [[3.611, 11.073, 0.29], [11.772, 9.671, 11.942], [12.094, 11.443, 10.116], [6.348, 9.794, 5.24], [2.843, 7.841, 9.582], [11.987, 11.877, 5.002], [11.269, 9.164, 4.666], [6.781, 2.43, 1.12], [1.38, 3.727, 10.882], [3.403, 0.776, 11.747], [9.439, 1.122, 5.453], [10.605, 8.366, 7.007], [8.75, 1.456, 12.638], [8.736, 3.375, 10.176], [4.702, 6.013, 8.992], [2.287, 9.197, 7.35]], "Zr": [[1.702, 12.655, 2.901], [9.809, 11.578, 11.992], [11.252, 1.548, 0.996], [2.538, 2.518, 7.369], [6.248, 6.782, 6.747], [4.569, 10.713, 3.062], [4.172, 3.53, 0.538], [4.866, 9.54, 8.228], [1.651, 5.486, 1.077], [3.977, 4.74, 5.818], [0.341, 4.039, 5.914], [8.965, 2.738, 2.91], [7.953, 9.203, 7.525], [1.584, 10.117, 4.674], [6.406, 11.869, 6.709], [1.602, 8.587, 12.341], [8.92, 6.218, 8.398], [6.779, 7.663, 9.899], [11.206, 1.951, 10.683], [6.913, 0.539, 4.056], [11.903, 4.608, 2.786], [4.546, 0.546, 8.612], [3.905, 0.66, 4.943], [11.774, 1.527, 3.726], [9.437, 4.124, 0.164], [7.699, 4.034, 5.536], [6.429, 8.401, 1.886], [12.398, 10.385, 7.372], [9.403, 9.203, 1.519], [10.052, 3.537, 7.774], [8.494, 5.733, 2.627], [6.205, 1.384, 11.14], [7.816, 1.373, 7.792], [11.938, 10.805, 2.313], [6.589, 4.556, 11.235], [7.224, 11.142, 9.833], [5.581, 3.244, 3.441], [0.664, 7.345, 6.052], [0.494, 7.893, 2.722], [9.699, 8.953, 10.176], [9.389, 12.397, 2.438], [6.551, 11.627, 0.601], [2.225, 10.607, 10.059], [9.883, 11.64, 8.373], [4.365, 0.854, 1.825], [12.551, 8.181, 9.434], [3.522, 7.88, 1.739], [4.023, 7.966, 4.71], [11.215, 5.175, 10.293], [4.841, 8.931, 11.632], [3.939, 3.17, 10.068], [1.746, 5.38, 8.578], [11.848, 1.063, 7.177], [1.441, 2.293, 0.573], [0.852, 11.999, 12.509], [8.588, 6.803, 12.12], [3.671, 5.995, 11.508], [10.329, 6.017, 5.403], [11.457, 6.883, 0.286], [2.091, 12.07, 7.104], [2.247, 3.05, 3.456], [9.207, 10.956, 5.258], [5.993, 5.621, 1.16], [6.459, 3.905, 8.336], [1.389, 0.937, 9.765], [8.234, 8.01, 4.514]]}}, "run_times": ["tight r²SCAN relaxation in our DFT code, 6 runs (100 atoms): 21 to 73 s each on 16 vCPUs (AMD EPYC, Intel Xeon).", "r²SCAN relaxations in our DFT code at a strain of each sign, 31 runs (100 atoms): 48 to 246 s each on 16 vCPUs (AMD EPYC, Intel Xeon)."]}